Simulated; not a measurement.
{"material": "amorphous Zn₄₆In₃₉Hf₁₅ oxide", "family": "amorphous oxide semiconductors", "design": {"base": "Zn", "second": "Hf", "second_percent": 15, "third": "In", "third_percent": 39, "fourth": null, "fourth_percent": 0}, "nominal_atomic_percent": {"Hf": 6.4, "In": 16.63, "O": 57.36, "Zn": 19.62}, "method": "One cell of this glass, which learned potentials quenched from the melt and DFT then relaxed. One cell's values scatter about the glass's. Springs kept the hot anions from pairing. So fast a quench leaves more disorder than a real glass has, and the composition may really crystallise or unmix. VASP then calculated the cells in r²SCAN+rVV10 at one k-point, without spin. A cell counts as relaxed if no force is over 0.15 eV/Å. A learned potential proposes how the ions follow a strain or a field, and directions in which it slides are pinned. That can leave one cell's modulus a fifth too high. The moduli are Voigt's averages, an upper bound. Neighbours are counted within 1.32 times the cation's usual distance to its three nearest anions, and their means are over the cations. The mean bond length averages each kind of bond's median. The formation energy is from the elements' crystals and molecules, whose runs had their own cutoff and k-meshes, with no correction. The electrons' responses are plain r²SCAN's. ε∞ is from our DFT code, by perturbation theory on a 3×3×3 mesh, with the cells as VASP had relaxed them. The ions' part of κ is VASP's, with Born charges from a finite field at one k-point. The spectrum is VASP's, of independent electrons on a 3×3×3 mesh, with the empty bands raised by HSE06's shift. Tauc's line is fitted where α is 30,000 to 200,000 per cm, and no gap is given where it ends well below the cells' lowest transitions. The index is at 633 nm, from our DFT code's ε∞, with that spectrum's dispersion.", "check_against_measurements": {"summary": "Against measurements on dense films and bulk glasses of oxides and oxynitrides, this method's mean error, and its root-mean-square error in a change, were: density 1% low and 5% (45 cases); Young's modulus 18% low and 21% (29 cases); index 1% high and 3% (34 cases); dielectric constant κ 3% low and 37% (76 cases); Tauc gap 13% low and 23% (31 cases, and 1 with no value). Over amorphous materials of all sorts, they were 1% high and 2% for 50 bond lengths, and 1% high and 13% for 53 coordination numbers. No formation energy or thermal conductivity was compared. Those cases had ε∞ from VASP's finite field at one k-point, so the index and κ with our DFT code's ε∞ haven't been compared with measurements.", "properties": {"density": {"bar": "met", "least_change_taken_as_resolved": "12%"}, "Young's modulus": {"bar": "missed, with an error in a change of 21% (23% among films), against a bar of 11% and 64% for predicting no change", "least_change_taken_as_resolved": "26%"}, "refractive index": {"bar": "missed, with an error in a change of 4.1% among films, against a bar of 3.5% and 19% for predicting no change", "least_change_taken_as_resolved": "7%"}, "dielectric constant κ": {"bar": "missed, with an error in a change of 37% (45% among films), against a bar of 15% and 90% for predicting no change", "least_change_taken_as_resolved": "57%"}, "mean bond length": {"bar": "missed, with an error in a change of 2.7% among films, against a bar of 2% and 22% for predicting no change", "least_change_taken_as_resolved": "4%"}, "mean coordination number": {"bar": "missed, with an error in a change of 13% (15% among films), against a bar of 10% and 69% for predicting no change", "least_change_taken_as_resolved": "17%"}}}, "atoms_in_the_cell": {"Hf": 7, "In": 16, "O": 57, "Zn": 19}, "density_g_per_cm3": 7.058, "youngs_modulus_gpa": 119.533, "mean_coordination": 5.095, "mean_bond_length_angstrom": 2.087, "formation_energy_ev_per_atom": -2.104, "static_dielectric_constant": 17.354, "refractive_index": 2.127, "bulk_modulus_gpa": 120.793, "shear_modulus_gpa": 44.766, "electronic_dielectric_constant": 4.337, "hse06_gap_between_levels_at_gamma_ev": 2.985, "failures": [], "structure_from_the_learned_potential": {"cubic_cell_side_angstrom": 10.753, "positions_angstrom": {"Hf": [[1.666, 9.861, 5.343], [9.011, 6.957, 7.378], [7.586, 5.188, 9.673], [6.407, 4.726, 6.801], [6.423, 9.736, 6.824], [3.745, 4.456, 8.669], [0.081, 8.228, 10.313]], "In": [[0.942, 10.34, 1.981], [1.431, 2.597, 7.111], [6.409, 1.665, 4.639], [8.889, 10.25, 5.124], [3.411, 1.608, 2.636], [7.215, 4.94, 3.608], [7.091, 1.529, 8.61], [8.562, 0.36, 1.116], [1.836, 6.574, 7.057], [5.191, 10.028, 10.62], [6.237, 2.85, 0.986], [9.983, 0.029, 8.222], [1.835, 7.291, 2.914], [9.169, 3.182, 6.287], [9.415, 8.104, 2.478], [5.496, 6.801, 1.412]], "O": [[8.498, 9.851, 3.13], [4.709, 10.614, 1.997], [1.693, 8.415, 1.025], [10.643, 10.237, 6.182], [5.211, 8.295, 6.292], [4.595, 2.525, 4.073], [7.255, 1.652, 2.413], [8.594, 5.296, 6.107], [5.791, 5.839, 5.084], [2.049, 1.061, 0.962], [10.685, 6.937, 6.282], [5.956, 4.789, 1.979], [4.626, 3.826, 6.809], [9.986, 6.85, 0.877], [2.077, 3.412, 2.672], [5.689, 4.543, 9.179], [3.701, 10.637, 9.259], [9.99, 9.547, 0.921], [8.279, 6.829, 3.691], [2.285, 8.65, 6.85], [7.678, 3.398, 7.848], [7.183, 6.709, 0.105], [6.471, 10.376, 4.784], [5.714, 8.091, 3.068], [2.265, 0.125, 3.636], [1.315, 7.041, 9.248], [9.426, 5.586, 8.878], [3.867, 6.32, 7.806], [7.093, 9.611, 0.752], [0.366, 3.348, 5.472], [9.066, 4.182, 3.023], [5.7, 0.927, 7.034], [2.982, 8.339, 4.341], [10.266, 1.327, 2.03], [8.014, 8.447, 6.131], [2.824, 5.06, 10.367], [3.436, 6.336, 1.934], [3.03, 2.494, 8.639], [5.888, 1.32, 10.241], [9.25, 8.38, 8.934], [2.329, 0.717, 6.507], [2.755, 5.553, 5.104], [8.141, 0.136, 7.302], [0.404, 8.881, 3.588], [0.072, 3.906, 0.175], [7.98, 3.579, 0.001], [0.403, 5.851, 3.268], [4.601, 7.894, 10.502], [6.27, 9.175, 8.787], [10.321, 2.209, 7.991], [8.837, 0.99, 9.867], [8.689, 1.581, 4.951], [0.716, 9.947, 9.336], [7.007, 6.396, 7.923], [7.022, 3.54, 5.199], [4.157, 2.774, 0.953], [1.682, 4.605, 7.852]], "Zn": [[6.553, 9.895, 2.746], [4.098, 7.023, 5.388], [1.347, 4.363, 4.187], [9.844, 6.008, 4.706], [0.75, 5.111, 9.547], [2.349, 9.623, 8.447], [10.047, 5.074, 1.636], [4.06, 9.311, 3.181], [3.316, 1.559, 10.33], [3.927, 1.075, 7.574], [7.649, 8.435, 10.051], [0.863, 2.591, 1.347], [5.219, 7.508, 8.46], [6.734, 7.645, 4.745], [2.856, 7.058, 10.714], [9.623, 2.8, 9.848], [3.265, 4.456, 1.45], [4.078, 4.131, 4.954], [9.119, 2.308, 3.219]]}}, "structure_relaxed_by_dft": {"cubic_cell_side_angstrom": 10.723, "positions_angstrom": {"Hf": [[1.681, 9.829, 5.34], [8.989, 6.953, 7.335], [7.581, 5.172, 9.648], [6.37, 4.721, 6.785], [6.417, 9.729, 6.791], [3.732, 4.429, 8.657], [0.079, 8.196, 10.287]], "In": [[0.939, 10.306, 1.973], [1.424, 2.589, 7.072], [6.376, 1.649, 4.647], [8.922, 10.204, 5.106], [3.416, 1.604, 2.614], [7.17, 4.916, 3.597], [7.087, 1.534, 8.581], [8.53, 0.366, 1.124], [1.832, 6.541, 7.016], [5.19, 10.006, 10.577], [6.216, 2.852, 0.963], [9.954, 10.721, 8.228], [1.84, 7.264, 2.926], [9.126, 3.159, 6.277], [9.375, 8.076, 2.48], [5.479, 6.794, 1.399]], "O": [[8.457, 9.826, 3.135], [4.695, 10.592, 1.956], [1.677, 8.379, 1.041], [10.64, 10.185, 6.208], [5.234, 8.24, 6.298], [4.579, 2.526, 4.06], [7.228, 1.663, 2.411], [8.545, 5.29, 6.096], [5.752, 5.795, 5.062], [2.032, 1.054, 0.958], [10.655, 6.907, 6.232], [5.945, 4.779, 1.949], [4.6, 3.784, 6.799], [9.933, 6.827, 0.86], [2.074, 3.388, 2.671], [5.67, 4.519, 9.195], [3.706, 10.616, 9.222], [9.949, 9.515, 0.92], [8.224, 6.808, 3.673], [2.299, 8.613, 6.838], [7.666, 3.427, 7.861], [7.168, 6.696, 0.109], [6.349, 10.323, 4.75], [5.666, 8.068, 3.056], [2.31, 0.091, 3.612], [1.325, 7.04, 9.204], [9.427, 5.608, 8.858], [3.884, 6.267, 7.748], [7.076, 9.576, 0.756], [0.335, 3.343, 5.448], [9.05, 4.193, 3.066], [5.709, 0.962, 6.983], [2.971, 8.308, 4.352], [10.237, 1.316, 2.05], [8.006, 8.441, 6.106], [2.796, 5.052, 10.337], [3.436, 6.322, 1.931], [2.996, 2.481, 8.607], [5.899, 1.316, 10.214], [9.24, 8.4, 8.877], [2.345, 0.734, 6.45], [2.722, 5.543, 5.082], [8.129, 0.146, 7.261], [0.384, 8.885, 3.61], [0.077, 3.891, 0.171], [7.996, 3.579, 0.027], [0.397, 5.841, 3.227], [4.589, 7.876, 10.452], [6.268, 9.183, 8.76], [10.292, 2.19, 7.964], [8.818, 0.977, 9.846], [8.659, 1.552, 4.947], [0.738, 9.933, 9.362], [6.996, 6.377, 7.913], [7.005, 3.519, 5.206], [4.14, 2.771, 0.93], [1.677, 4.587, 7.816]], "Zn": [[6.519, 9.875, 2.739], [4.098, 7.002, 5.377], [1.327, 4.347, 4.163], [9.795, 5.934, 4.663], [0.742, 5.098, 9.512], [2.357, 9.566, 8.454], [9.995, 5.047, 1.615], [4.043, 9.319, 3.192], [3.278, 1.55, 10.291], [3.935, 1.091, 7.537], [7.644, 8.418, 10.017], [0.849, 2.581, 1.347], [5.204, 7.499, 8.428], [6.696, 7.637, 4.724], [2.844, 7.044, 10.684], [9.618, 2.776, 9.812], [3.251, 4.448, 1.451], [4.049, 4.121, 4.945], [9.095, 2.31, 3.23]]}}, "run_times": ["r²SCAN response to a field in our DFT code, 4 runs (96 to 99 atoms): 28 to 40 s each on one H100."]}